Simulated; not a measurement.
{"formula": "SrAu2O4", "space_group": "I4_1/a", "property": "point defect", "of": {"defect": "interstitial O"}, "method": {"name": "HSE06 supercell at one k-point, with the atoms held where r²SCAN left them after a search in PBEsol, and corrected for its size", "program": "VASP 6.6.1, with our DFT code for the band gap and the permittivities, and pydefect 0.10.1 for the correction", "known_error": "This sort of defect wasn't checked systematically, but donors' levels deeper than 0.1 eV were 0.3 eV from measured ones on average, and anion vacancies' 0.5 eV."}, "notes": ["Charges from 0 to −2 were calculated, in a supercell of 70 atoms whose images lie 10.2 Å apart. There, at one mean-value k-point, away from Γ, VASP relaxed nine defect structures with PBEsol, and then, with r²SCAN, the best at each charge that the defect held. A relaxation stops, often at its first step in the second functional, once it is predicted to gain under 4 meV more in the first or 8 meV in the second, and that gain is counted. One that runs out of steps may have up to 50 meV left. The size correction (after Kumagai and Oba) uses a static permittivity of 8.9 to 10.8 by axis.", "Only its likeliest places were calculated, so a lower one may have been missed. Only the nearest neighbours are listed, so longer bonds may be left out.", "The remaining notes are on the crystal's structure and ground state.", "In our tests on compounds of Rh, Ir, Pd, Pt or Au with oxygen or a halogen, the gap in r²SCAN was typically 30 to 50% narrower than HSE06's, which may itself be too wide.", "With spin–orbit coupling a gap in r²SCAN is usually too narrow, so it needn't be nearer the real one than the gap without."], "caution": "Some of these results are doubtful; see the notes after them.", "values": {"host_band_gap_eV": 3.25, "stable_charges": [0], "further_charges_may_be_stable": true, "transition_levels": []}, "structure": {"origin_choice": 2, "cell": {"a": 6.213, "c": 10.188}, "sites": [["Sr", "4a", 0, 0.25, 0.125], ["Au", "8d", 0, 0, 0.5], ["O", "16f", 0.151, 0.4692, 0.3268]], "relaxed_in": "r²SCAN", "starting_structure": "a measured one from the Crystallography Open Database"}, "ground_state": {"method": "r²SCAN", "program": "our DFT code", "energy_above_hull_meV_per_atom": 0, "magnetic_order": "none"}, "notes_on_the_results": {"notes": ["VASP then ran HSE06 on two of the defect's structures and on the perfect cell, with the atoms held. Those are the states that were stable in r²SCAN or might become so, and the hybrid hasn't tested any other charge. The valence-band top is the perfect cell's highest level, moved by r²SCAN's step from its k-point to the true top, and the gap of 3.3 eV is HSE06's by our DFT code. These values leave out spin–orbit coupling, which narrows the ground state's gap by 0.11 eV.", "The defect is neutral at every Fermi level, with no level found in the gap. No positive state was found to be stable in the gap. No negative state was found to be stable in the gap (though the crossing (0/−1) lies only 0.28 eV inside the conduction band).", "Counting from the valence-band top, the study from r²SCAN's energies, in the same gap, has no level in the gap.", "At a charge of 0, it has 1 O at 1.45 Å, and one O atom has moved 0.7 Å away from it.", "At a charge of 0, HSE06 leaves a force of 1.6 eV/Å, net of any in the perfect cell, on an atom, so that state might gain up to some tenths of an eV by relaxing.", "No run was made at a positive charge, since the search stops where PBEsol shows no level of the defect's own for more holes, so such a state isn't ruled out.", "HSE06 often makes so wide a gap too narrow, by a few tenths of an eV or, in the widest, by over 2 eV, so levels may lie further from one edge or both than is given, and one just inside the true gap may be missed."]}, "run_times": {"this_property": ["Our DFT code, r²SCAN single point (14 atoms, 4×4×4 k-mesh): 8 s on 4 vCPUs (AMD EPYC).", "Our DFT code, HSE06 single point with band energies (14 atoms, 4×4×4 k-mesh, bands at 2 k-points): 44 s on 16 vCPUs (AMD EPYC).", "Our DFT code, r²SCAN single point with band energies (14 atoms, 5×5×5 k-mesh, bands at 4 k-points): 10 s on 4 vCPUs (AMD EPYC).", "Our DFT code, r²SCAN DFPT Γ-point phonons, permittivity and Born charges with their ground state (14 atoms, 75 k-points, further k-points of its own for the field's response): 20 s on 16 vCPUs (AMD EPYC).", "pydefect, finite-size charge corrections, 7 runs: 2 to 3 s each on 4 vCPUs, summing to 16 s.", "Its runs, timed or not, include those on the perfect crystal, and the semilocal search for the defect's structures."]}}